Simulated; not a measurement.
{"formula": "SrGa2Sn", "space_group": "Pnma", "property": "orbital make-up of the electronic states", "method": {"name": "r²SCAN, with Löwdin's projections of the states", "program": "our DFT code", "known_error": "In our tests on 61 crystals, our DFT code and VASP agreed within 0.05 eV on a centre and 1 point on a share nine times in ten, but another choice of orbitals often changes a share by 10 to 60% of itself, and typically moves a centre by 0.1 eV, or by 0.3 for an early metal's d and 0.7 for a metal's p."}, "notes": ["Our DFT code projects the states on free atoms' orbitals, made orthogonal by Löwdin's method, and our own script averages over energy, so counts and shares are approximate.", "A shell's centre is the mean energy of the middle 80% of its filled states, over all its element's atoms, and its marks are the means around their 10% and 90% points. Its count includes its share of the bonds, so a formally empty shell has one too.", "Energies are from the Fermi level, and states are counted down to −17 eV. A shell may have gaps between its marks, so its centre is a mean and needn't be a level. Weight in a distant band can pull a mark far out, and the centre too.", "Densities of states are of both spins, and are converged to about 5%, except beside narrow peaks and in dips. Those at the Fermi level are averaged over about 0.1 eV, so beside a steep edge they take in its tail.", "The rest of the states lies in shells that aren't named, such as most elements' outer s, or in no orbital, as between the atoms. Most metals' empty p shells aren't projected on, so their neighbours' counts and shares take in part of that weight.", "The empty d shell of Sr is projected on for the shares, and not for the counts.", "The d shell of Sr is wide enough to take in part of the neighbours' states, so its weight at the Fermi level can be too high.", "These states are calculated without spin–orbit coupling, which would split Sn 5p."], "structure": {"cell": {"a": 7.489, "b": 4.672, "c": 11.609}, "sites": [["Sr", "4c", 0.1347, 0.25, 0.1357], ["Ga", "4c", 0.032, 0.25, 0.6601], ["Ga", "4c", 0.1775, 0.25, 0.8541], ["Sn", "4c", 0.1503, 0.25, 0.432]], "relaxed_in": "r²SCAN", "starting_structure": "a calculated one from the Alexandria database"}, "values": {"filled_shells": {"Ga 4s": {"electrons_per_atom": 1.2, "centre_eV": -6.5, "lower_mark_eV": -9.8, "upper_mark_eV": -2.3}, "Ga 4p": {"electrons_per_atom": 2.4, "centre_eV": -3.08, "lower_mark_eV": -8.0, "upper_mark_eV": -0.7}, "Sn 5s": {"electrons_per_atom": 1.4, "centre_eV": -7.37, "lower_mark_eV": -10.3, "upper_mark_eV": -2.3}, "Sn 5p": {"electrons_per_atom": 2.7, "centre_eV": -3.21, "lower_mark_eV": -7.6, "upper_mark_eV": -1.0}}, "states_at_the_fermi_level_per_eV_per_atom": 0.25, "mean_states_per_eV_per_atom_in_ranges_from_the_fermi_level": {"−1.5 to 0 eV": 0.41, "−0.3 to 0 eV": 0.24, "0 to 0.3 eV": 0.27, "0 to 1.5 eV": 0.4}, "shares_at_the_fermi_level_percent": {"Ga 4p": 40, "Sr 4d": 23, "Sn 5p": 18, "Sn 5s": 7, "Ga 4s": 7, "the rest": 4}, "states_at_the_fermi_level_per_eV_per_atom_of_its_element": {"Sr 4d": 0.23, "Ga 4s": 0.037, "Ga 4p": 0.2, "Sn 5s": 0.075, "Sn 5p": 0.18}}, "ground_state": {"method": "r²SCAN", "program": "our DFT code", "energy_above_hull_meV_per_atom": 68, "magnetic_order": "none"}, "notes_on_the_results": {"notes": ["Within 1.5 eV of the Fermi level the density of states, per eV and atom and averaged over about 0.1 eV, is highest (0.65) at −1.35 eV. Within 1.5 eV of the Fermi level it is lowest (0.20) at +0.35 eV."]}, "run_times": {"this_property": ["Our DFT code, r²SCAN single point with density of states, 2 runs (16 atoms, 120 k-points, 756-point k-mesh for the density of states): 2.0 to 2.1 min each on 16 vCPUs (Intel Xeon).", "Of these, the runs added for the analysis of the shells (methods run: r²SCAN) used 33 vCPU-minutes.", "Of these, the runs added for the analysis of the Fermi level (methods run: r²SCAN) used 33 vCPU-minutes.", "A calculation may also rest on runs that weren't added for it."]}}